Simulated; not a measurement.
{"property": "hyperfine couplings of a paramagnetic defect, as ESR and ENDOR would see them", "host": "α-Al₂O₃", "formula": "Al2O3", "defect": "C on a site of Al next to Y on a site of Al", "symbol": "C_Al–Y_Al", "charge": 2, "spin_S": "1/2", "method": "Every coupling is calculated by DFT, and not measured, in the plane-wave PAW program VASP 6.6.1 (a patched build), with the tensors as in Szász, Hornos, Marsman and Gali (Phys. Rev. B 88, 075202). Each is under its method's name: the screened hybrid HSE06; DD-PBE0, an unscreened hybrid with a share of 1/ε∞ = 0.322 of exact exchange (with ε∞ from r²SCAN in our DFT code); the meta-GGA r²SCAN; or the GGA PBEsol. With less exact exchange a trapped carrier tends to spread further. The cell has 190 sites, on r²SCAN's lattice from our DFT code, with the Γ point alone, a cutoff of 400 eV and the PAW files Al_GW, C, O and Y_sv. The starting structure and the spin came from an earlier search over sites, shapes and spins, in r²SCAN and HSE06 in our DFT code. HSE06 relaxed it at that spin, aiming at forces under 0.05 eV/Å. Each method was then made self-consistent at that one structure and spin, from HSE06's orbitals. The contact term includes VASP's perturbative term for the core's polarisation at C and O, which VASP finds with a GGA's potential in every method. It leaves out the frozen core's polarisation at Al and Y. The calculation is scalar-relativistic, with no spin–orbit coupling, and so has no g shift and no orbital term. It has no vibrations either. Nuclear spins, moments and abundances are from EasySpin's table, after Stone (IAEA INDC(NDS)-0658 and 0650).", "lab_check": "For nuclei other than transition-metal guests' own, the method passed its check against 73 measured couplings of 45 centres: HSE06's median error in a coupling's size was 7%, with 65 within 30%. DD-PBE0's was 7%, r²SCAN's 10% and PBEsol's 19%. HSE06's median error in 16 measured quadrupole couplings' sizes was 8%, and 58 of 71 centres had the point group of their source's model. Signs weren't checked, and many of the measured values were read from abstracts or from others' tables. Another 8 measured centres have no finished calculation.", "known_error": "In tests in HSE06 on a few centres, the largest coupling of the atom with the most spin changed by up to 7% in a cell twice as large (5 centres, in SiC, AlN, Si₃N₄ and HfO₂), by up to 3% with a higher cutoff and finer grids (9 centres), and by under 1% when relaxed further (10). In the first two of those tests, weaker couplings changed by up to 11% and 6%. All of those were at the Γ point. For five more centres in smaller cells of InGaZnO₄, In₂O₃ and ZnO, three of them at a mean-value point, the higher cutoff and finer grids changed none by over 4%. In narrower gaps the spin reaches further, and the errors are larger: for Se⁺ in Si, in PBEsol, 512 sites on a mesh changed the nearest Si's coupling by about 20%, and a weaker one by over a factor of two. Each PAW file was tested on a few small radicals or free ions, against all-electron X2C in PySCF in the same functional, with the coupling's operator by our own code. Each isotope below has VASP's error in a for the worst test with s-like spin, and for the worst with pure p or d spin, whose a comes from polarisation alone, where there was such a test. Those errors are percentages of the all-electron HSE06 value, and a positive one lies on the side away from zero. With p or d spin, much of r²SCAN's and PBEsol's difference from HSE06 in a is this error in the core's treatment, so b and the atoms' spins compare the functionals more fairly. The field gradients weren't tested in that way. Quadrupole couplings of B, Zn, Ga, Ge and In may be somewhat off. Searching 61 defects again, with three times the random moves, found a lower state at 7 of their 183 stable charges (4%).", "definitions": "Couplings are for H = S·A·I, with the state's whole spin S, and include the sign of the isotope's magnetic moment. The isotropic part a is the contact term. The axial part b is half of the dipolar principal value of largest size, so an axial tensor has a + 2b along its axis and a − b across it. At g = 2, 28.0 MHz splits a line by 1 mT. Vzz is the electric field gradient's principal value of largest size, and η is |Vxx − Vyy|/|Vzz|. In the methods other than HSE06, b and Vzz are from the principal values whose axes lie nearest to HSE06's. An atom's spin is the net spin, in electrons, of all the space that is nearer to it than to any other atom, so a vacancy's is shared among its neighbours. The parts by angular momentum are those within its PAW sphere, which misses much of a diffuse orbital and can take in some of a neighbour's. Places are in Å from the defect's middle. They and the axes are in the Cartesian frame of the primitive cell below. A small v is a vacancy.", "notes": ["The quadrupole coupling of Al may be somewhat too small, through its PAW file."], "structure_in_HSE06": {"in_words": "One C lies 0.88 Å from a 6-fold site of Al, with 3 O at 1.29 to 1.30 Å. One Y lies 0.33 Å from a 6-fold site of Al, with 6 O at 2.02 to 2.38 Å. Those two atoms are 3.10 Å apart.", "atoms_as_element_x_y_z_spin": ["C -0.01 -1.31 0.83 0.00", "Y 0.01 1.31 -0.83 0.00", "O -0.65 -0.20 0.88 0.00", "O -0.66 -2.43 0.78 0.00", "O 1.29 -1.31 0.85 0.00", "O 0.90 -0.36 -1.52 0.07", "O -1.97 1.57 -1.41 0.00", "O 1.01 3.06 -1.42 0.00", "O 1.46 1.52 0.89 0.00", "O -0.82 2.68 0.87 0.00", "O 0.87 -2.74 -1.65 0.67", "O 1.43 -4.02 -3.52 0.23"]}, "spin_on_all_atoms_by_element": {"HSE06": {"Al": -0.02, "C": 0.0, "O": 1.02, "Y": 0.0}, "DD-PBE0": {"Al": -0.02, "C": 0.0, "O": 1.02, "Y": 0.0}, "r²SCAN": {"Al": -0.02, "C": 0.0, "O": 1.01, "Y": 0.0}, "PBEsol": {"Al": -0.01, "C": 0.0, "O": 1.0, "Y": 0.01}}, "isotopes": {"⁸⁹Y": {"I": "1/2", "γ/2π_MHz/T": -2.095, "natural_abundance_percent": 100.0, "tests_on_radicals": {"with pure d spin": "none", "with s-like spin": {"all_electron_a_in_HSE06_MHz": -782, "VASP's_error_percent": {"HSE06": 3, "r²SCAN": 4, "PBEsol": 3}}, "VASP's_error_in_b_in_HSE06_percent": 8}}, "¹³C": {"I": "1/2", "γ/2π_MHz/T": 10.708, "natural_abundance_percent": 1.07, "tests_on_radicals": {"with s-like spin": {"all_electron_a_in_HSE06_MHz": 288, "VASP's_error_percent": {"HSE06": 1, "r²SCAN": 9, "PBEsol": 5}}, "with pure p spin": {"all_electron_a_in_HSE06_MHz": 83.2, "VASP's_error_percent": {"HSE06": 5, "r²SCAN": 40, "PBEsol": 19}}, "VASP's_error_in_b_in_HSE06_percent": 3}}, "¹⁷O": {"I": "5/2", "γ/2π_MHz/T": -5.774, "Q_barn": -0.0256, "natural_abundance_percent": 0.038, "tests_on_radicals": {"with s-like spin": {"all_electron_a_in_HSE06_MHz": -275, "VASP's_error_percent": {"HSE06": 3, "r²SCAN": 15, "PBEsol": 6}}, "with pure p spin": {"all_electron_a_in_HSE06_MHz": -58.8, "VASP's_error_percent": {"HSE06": 5, "r²SCAN": 69, "PBEsol": 19}}, "VASP's_error_in_b_in_HSE06_percent": 2}}, "²⁷Al": {"I": "5/2", "γ/2π_MHz/T": 11.103, "Q_barn": 0.1466, "natural_abundance_percent": 100.0, "tests_on_radicals": {"with s-like spin": {"all_electron_a_in_HSE06_MHz": 640, "VASP's_error_percent": {"HSE06": -1, "r²SCAN": -5, "PBEsol": 0}}, "with pure p spin": {"all_electron_a_in_HSE06_MHz": -118, "VASP's_error_percent": {"HSE06": 4, "r²SCAN": 11, "PBEsol": -4}}, "VASP's_error_in_b_in_HSE06_percent": 0}}}, "about_the_shells": "No symmetry was imposed on the runs. The approximate point group has those of the crystal's operations that keep the nearby atoms within 0.07 Å (0.2 Å in a flexible network, if its bonds match), and the main spins and their couplings within 15%, in HSE06 or on a mesh if one was run. Spins and tensors are averaged over it, since the supercell and its k-point often have less symmetry than the defect. Where they split like nuclei by more than that, the group found is too low. A shell is the nuclei of one element that lie about as far from the defect's middle and whose principal values match within about 5% of the largest, by symmetry or by chance. Its values are their mean, and its place, neighbours and axis are those of one of them. Only the defect's own atoms, those with the most spin and the most strongly coupled are given, and none that lies nearly as close to the defect's image in the next cell. The values are for one frozen structure, whose spin can be gathered on fewer atoms than ESR finds. A real centre that hops or tunnels between like distortions shows their average, and one on another of the host's sites may differ.", "approximate_point_group": "C1", "shells": [{"nucleus": "⁸⁹Y", "count": 1, "role": "the defect's own", "place_Å": "0.01 1.31 -0.83", "from_the_nearest_atom_with_the_most_spin_Å": 4.23, "neighbours": "6 O at 2.02 to 2.38 Å", "spin_on_each_atom": {"HSE06": 0.001, "DD-PBE0": 0.001, "r²SCAN": 0.003, "PBEsol": 0.005}, "spin_in_its_sphere_in_HSE06": {"p": 0.003, "d": 0.001, "f": 0.001}, "isotropic_a_MHz": {"HSE06": -3.51, "DD-PBE0": -2.38, "r²SCAN": -7.0, "PBEsol": -8.15}, "axial_b_MHz": {"HSE06": -0.84, "DD-PBE0": -0.56, "r²SCAN": -1.76, "PBEsol": -2.46}, "principal_values_in_HSE06_MHz": [-5.2, -2.69, -2.64], "axis_of_b_in_HSE06": "-0.56 0.67 0.49"}, {"nucleus": "¹³C", "count": 1, "role": "the defect's own", "place_Å": "-0.01 -1.31 0.83", "from_the_nearest_atom_with_the_most_spin_Å": 2.99, "neighbours": "3 O at 1.29 to 1.30 Å", "spin_on_each_atom": {"HSE06": 0.0, "DD-PBE0": 0.0, "r²SCAN": 0.0, "PBEsol": 0.0}, "isotropic_a_MHz": {"HSE06": -0.04, "DD-PBE0": -0.04, "r²SCAN": -0.03, "PBEsol": -0.09}, "core's_part_of_a_in_HSE06_MHz": -0.01, "axial_b_MHz": {"HSE06": 0.61, "DD-PBE0": 0.65, "r²SCAN": 0.54, "PBEsol": 0.47}, "principal_values_in_HSE06_MHz": [1.18, -0.7, -0.6], "axis_of_b_in_HSE06": "-0.27 0.45 0.85"}, {"nucleus": "¹⁷O", "count": 1, "role": "the one with the most spin in HSE06", "place_Å": "0.87 -2.74 -1.65", "neighbours": "3 Al at 1.82 to 2.01 Å", "spin_on_each_atom": {"HSE06": 0.667, "DD-PBE0": 0.717, "r²SCAN": 0.57, "PBEsol": 0.483}, "spin_in_its_sphere_in_HSE06": {"s": 0.01, "p": 0.557}, "isotropic_a_MHz": {"HSE06": -44.4, "DD-PBE0": -51.7, "r²SCAN": -72.7, "PBEsol": -20.9}, "core's_part_of_a_in_HSE06_MHz": 89.4, "axial_b_MHz": {"HSE06": -106, "DD-PBE0": -114, "r²SCAN": -91.8, "PBEsol": -76.1}, "principal_values_in_HSE06_MHz": [-257, 62.0, 61.8], "axis_of_b_in_HSE06": "-0.49 0.49 0.72", "quadrupole_coupling_eQVzz/h_MHz": {"HSE06": -10.9, "DD-PBE0": -12.0, "r²SCAN": -8.93, "PBEsol": -6.98}, "η_in_HSE06": 0.4}, {"nucleus": "¹⁷O", "count": 1, "place_Å": "1.43 -4.02 -3.52", "from_the_nearest_atom_with_the_most_spin_Å": 2.34, "neighbours": "4 Al at 1.88 to 2.05 Å", "spin_on_each_atom": {"HSE06": 0.226, "DD-PBE0": 0.209, "r²SCAN": 0.228, "PBEsol": 0.225}, "spin_in_its_sphere_in_HSE06": {"s": 0.006, "p": 0.198}, "isotropic_a_MHz": {"HSE06": -37.1, "DD-PBE0": -40.3, "r²SCAN": -43.3, "PBEsol": -22.4}, "core's_part_of_a_in_HSE06_MHz": 32.5, "axial_b_MHz": {"HSE06": -38.8, "DD-PBE0": -36.5, "r²SCAN": -38.6, "PBEsol": -36.3}, "principal_values_in_HSE06_MHz": [-115, 1.81, 1.61], "axis_of_b_in_HSE06": "-0.18 0.59 0.79", "quadrupole_coupling_eQVzz/h_MHz": {"HSE06": -1.95, "DD-PBE0": -1.7, "r²SCAN": -1.85, "PBEsol": -1.68}, "η_in_HSE06": 0.57}, {"nucleus": "¹⁷O", "count": 1, "place_Å": "0.90 -0.36 -1.52", "from_the_nearest_atom_with_the_most_spin_Å": 2.39, "neighbours": "2 Al at 1.76 to 1.81 Å and 1 Y at 2.02 Å", "spin_on_each_atom": {"HSE06": 0.067, "DD-PBE0": 0.048, "r²SCAN": 0.116, "PBEsol": 0.142}, "spin_in_its_sphere_in_HSE06": {"s": 0.002, "p": 0.059}, "isotropic_a_MHz": {"HSE06": -14.8, "DD-PBE0": -13.2, "r²SCAN": -22.9, "PBEsol": -15.9}, "core's_part_of_a_in_HSE06_MHz": 9.37, "axial_b_MHz": {"HSE06": -11.7, "DD-PBE0": -8.78, "r²SCAN": -19.2, "PBEsol": -22.4}, "principal_values_in_HSE06_MHz": [-38.1, -3.25, -3.0], "axis_of_b_in_HSE06": "-0.12 0.97 -0.23", "quadrupole_coupling_eQVzz/h_MHz": {"HSE06": -2.07, "DD-PBE0": -2.21, "r²SCAN": -1.78, "PBEsol": -1.63}, "η_in_HSE06": 0.65}, {"nucleus": "²⁷Al", "count": 1, "place_Å": "-0.10 -4.15 -2.28", "from_the_nearest_atom_with_the_most_spin_Å": 1.82, "neighbours": "6 O at 1.82 to 2.00 Å", "spin_on_each_atom": {"HSE06": -0.007, "DD-PBE0": -0.009, "r²SCAN": -0.006, "PBEsol": -0.002}, "spin_in_its_sphere_in_HSE06": {"s": -0.003, "p": -0.004}, "isotropic_a_MHz": {"HSE06": -30.5, "DD-PBE0": -32.4, "r²SCAN": -25.1, "PBEsol": -19.8}, "axial_b_MHz": {"HSE06": 1.61, "DD-PBE0": 1.64, "r²SCAN": 1.42, "PBEsol": 1.37}, "principal_values_in_HSE06_MHz": [-32.6, -31.7, -27.3], "axis_of_b_in_HSE06": "0.39 0.78 0.49", "quadrupole_coupling_eQVzz/h_MHz": {"HSE06": -4.33, "DD-PBE0": -4.13, "r²SCAN": -4.6, "PBEsol": -5.02}, "η_in_HSE06": 0.78}, {"nucleus": "²⁷Al", "count": 1, "place_Å": "2.40 -2.73 -0.60", "from_the_nearest_atom_with_the_most_spin_Å": 1.85, "neighbours": "5 O at 1.80 to 1.95 Å", "spin_on_each_atom": {"HSE06": -0.003, "DD-PBE0": -0.003, "r²SCAN": -0.003, "PBEsol": -0.002}, "spin_in_its_sphere_in_HSE06": {"s": -0.002, "p": -0.004}, "isotropic_a_MHz": {"HSE06": -16.9, "DD-PBE0": -18.3, "r²SCAN": -15.7, "PBEsol": -12.4}, "axial_b_MHz": {"HSE06": 0.92, "DD-PBE0": 0.95, "r²SCAN": 0.7, "PBEsol": 0.69}, "principal_values_in_HSE06_MHz": [-18.0, -17.6, -15.1], "axis_of_b_in_HSE06": "0.77 0.08 0.63", "quadrupole_coupling_eQVzz/h_MHz": {"HSE06": 6.13, "DD-PBE0": 6.08, "r²SCAN": 6.03, "PBEsol": 6.25}, "η_in_HSE06": 0.49}, {"nucleus": "²⁷Al", "count": 1, "place_Å": "-0.05 -1.31 -2.72", "from_the_nearest_atom_with_the_most_spin_Å": 2.01, "neighbours": "6 O at 1.81 to 2.01 Å", "spin_on_each_atom": {"HSE06": -0.005, "DD-PBE0": -0.005, "r²SCAN": -0.005, "PBEsol": -0.004}, "spin_in_its_sphere_in_HSE06": {"s": -0.001, "p": -0.003, "d": -0.001}, "isotropic_a_MHz": {"HSE06": -11.4, "DD-PBE0": -11.1, "r²SCAN": -12.3, "PBEsol": -11.4}, "axial_b_MHz": {"HSE06": 0.79, "DD-PBE0": 0.88, "r²SCAN": 0.56, "PBEsol": 0.48}, "principal_values_in_HSE06_MHz": [-12.5, -12.0, -9.86], "axis_of_b_in_HSE06": "-0.49 0.75 -0.44", "quadrupole_coupling_eQVzz/h_MHz": {"HSE06": -7.96, "DD-PBE0": -8.2, "r²SCAN": -7.29, "PBEsol": -7.05}, "η_in_HSE06": 0.52}], "agreement_between_methods": {"about": "Each is against HSE06. The overlap is 1 − Σ|s − s′|/Σ(|s| + |s′|) over all atoms, and is 1 where their spins are the same. The counts and the mean are over the shells above that have a principal value of 5 MHz or more in HSE06, and the mean is of the changes' sizes, in the principal value whose axis lies nearest to that of HSE06's largest.", "DD-PBE0": {"overlap_of_the_atoms'_spins": 0.95, "shells_with_the_same_sign_of_a": "7 of 7", "same_strongest_shell": true, "mean_change_in_the_largest_principal_value_percent": 11}, "r²SCAN": {"overlap_of_the_atoms'_spins": 0.91, "shells_with_the_same_sign_of_a": "7 of 7", "same_strongest_shell": true, "mean_change_in_the_largest_principal_value_percent": 29}, "PBEsol": {"overlap_of_the_atoms'_spins": 0.82, "shells_with_the_same_sign_of_a": "7 of 7", "same_strongest_shell": true, "mean_change_in_the_largest_principal_value_percent": 46}}, "host_crystal": {"space_group": "R-3c", "primitive_cell_Å": ["-4.7596 0.0000 0.0000", "2.3798 -4.1219 0.0000", "-2.3798 1.3740 4.3321"], "supercell_matrix": [[-2, -3, -1], [0, 2, -1], [3, 0, -1]], "nearest_image_Å": 12.7}, "run_times": ["a rough start in PBEsol or PBEsol+U, an HSE06 relaxation, and the couplings in HSE06 and then in the three other methods, in VASP (190 atoms): 8,870 s on 16 vCPUs (Intel Xeon)."]}